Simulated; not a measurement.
{"formula": "TbO2", "space_group": "Fm-3m", "property": "relaxed structure and ground state", "method": {"name": "PBE", "program": "dft", "in_general": "The crystal is relaxed with density functional theory in a plane-wave PAW code, using PBE, a GGA functional, with spin. DFT starts from a learned potential's guess (PET-MAD or PET-OMat) where that lies near the starting structure, and from the starting structure too where the guess goes far. A few collinear magnetic orders are tried wherever a moment survives, and the relaxation keeps the starting symmetry unless such an order lowers it. All this is at 0 K, for perfectly ordered crystals, without zero-point energy, spin–orbit coupling, a Hubbard U or long-range dispersion forces.", "caveats": ["Its ground states have the 4f electrons of Tb in the valence, without multiplets, so a moment is a spin moment alone."]}, "structure": {"cell": {"a": 5.318}, "sites": [["Tb", "4a", 0, 0, 0], ["O", "8c", 0.25, 0.25, 0.25]], "relaxed_in": "PBE", "starting_structure": "a calculated one from the Materials Project", "before_relaxation": {"space_group": "Fm-3m", "cell": {"a": 5.472}, "sites": [["Tb", "4a", 0, 0, 0], ["O", "8c", 0.25, 0.25, 0.25]]}}, "values": {"volume_Å3_per_atom": 12.54, "density_g_per_cm3": 8.43, "formation_energy_eV_per_atom": -3.052, "band_gap_eV": 0.66, "least_direct_gap_eV": 0.7, "magnetic_order": "antiferromagnetic", "net_spin_moment_μB_per_formula_unit": 0.0, "largest_atomic_spin_moment_μB": 6.21}, "notes_on_the_results": {"notes": ["Relaxed TbO₂: space group Fm-3m, 3 atoms in the primitive cell, 12.54 Å³ per atom, 8.43 g/cm³", "Neighbours: Tb has 8 O at 2.30 Å [TbO₈ cube]. O has 4 Tb at 2.30 Å. The shortest Tb–Tb distance is 3.76 Å.", "Formation energy: −3.052 eV per atom, from hcp Tb (space group P6_3/mmc, antiferromagnetic in PBE) and O₂ molecules.", "Tb's 4f electrons are in the valence, without spin–orbit coupling or multiplets, so its moment is a spin moment alone.", "Magnetism: antiferromagnetic, with no net moment. Spins are opposed in half of the Tb–Tb pairs at 3.76 Å and in all at 5.32 Å. The spins form alternating (111) layers, 3.1 Å apart. The moments within atomic spheres, whose radii are about 0.4 of each atom's shortest bond and so grow with it, are Tb ±6.21, O ±0.12 μB.", "This is the lowest state found from five collinear starts. On the structure relaxed from parallel spins, rougher runs with fewer k-points give the states these energies in meV per Tb, by the share of Tb–Tb pairs that are opposed: this order (half at 3.76 Å and all at 5.32 Å), −31; 2/3 at 3.76 Å and 1/3 at 5.32 Å, −28; 2/3 at 3.76 Å and none at 5.32 Å, −23; 1/3 at 3.76 Å and 1/3 at 5.32 Å, −15.6; parallel, 0. With each relaxed and with the full k-points, this state lies 31 meV per Tb below parallel spins. In the list, the state at −23 is a metal.", "This order strains the crystal by up to 0.3%, which is averaged out in the structure above.", "Band gap (PBE): 0.66 eV, indirect. The least direct gap is 0.70 eV. That is in the zone of the magnetic cell, which is twice as large as the crystal's primitive cell and folds its bands."]}, "run_times": {"this_calculation": ["The learned potential PET-OMat, first guess at the structure, which DFT may not use (3 atoms): 10 s on 4 vCPUs (Intel Xeon).", "PBE single point, 10 runs (spin-polarised): from 2 s (3 atoms, 6×6×6 k-mesh) to 11 s (12 atoms, 128 k-points, light settings) on 4 vCPUs, summing to 54 s.", "PBE single point (12 atoms, 128 k-points, spin-polarised, light settings): 9 s on 16 vCPUs (Intel Xeon).", "PBE relaxation, 2 runs (spin-polarised, 5 steps): 9 s (3 atoms, 432 k-points) and 25 s (6 atoms, 500 k-points) on 4 vCPUs (Intel Xeon).", "PBE single point with band energies, 3 runs (6 atoms, 500 k-points, spin-polarised): from 8 s (bands at 39 k-points) to 11 s (bands at 156 k-points) on 4 vCPUs, summing to 27 s.", "Together these used 11 vCPU-minutes."]}}